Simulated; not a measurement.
{"formula": "SrCd2Br6·8H2O", "space_group": "P2_12_12", "property": "orbital make-up of the electronic states", "method": {"name": "r²SCAN+rVV10, with Löwdin's projections of the states", "program": "our DFT code", "known_error": "In our tests on 61 crystals, our DFT code and VASP agreed within 0.05 eV on a centre and 1 point on a share nine times in ten, but another choice of orbitals often changes a share by 10 to 60% of itself, and typically moves a centre by 0.1 eV, or by 0.3 for an early metal's d and 0.7 for a metal's p."}, "notes": ["Our DFT code projects the states on free atoms' orbitals, made orthogonal by Löwdin's method, and our own script averages over energy, so counts and shares are approximate.", "A shell's centre is the mean energy of the middle 80% of its filled states, over all its element's atoms, and its marks are the means around their 10% and 90% points. Its count includes its share of the bonds, so a formally empty shell has one too.", "What a shell has below the lowest energy that is counted, as in the 2s bands of N, O and F, is left out, so its count can be short.", "In our tests against measurement (in arXiv:1505.05245 and arXiv:2007.11150), r²SCAN put the d states of Zn and Cd 1.6 to 3.2 eV too high.", "Energies are from the valence-band top, and states are counted down to −12 eV, or −17 for Cd 4d. A shell may have gaps between its marks, so its centre is a mean and needn't be a level. Weight in a distant band can pull a mark far out, and the centre too.", "The shares of the highest filled and the lowest empty state are means over any states that are degenerate with them. Those within 0.3 eV can differ, since a flatter band nearby can outweigh that state.", "The empty d shell of Sr is projected on for the shares, and not for the counts.", "The d shell of Sr is wide enough to take in part of the neighbours' states, so its weight in the filled states can be too high.", "These states are calculated without spin–orbit coupling, which would split Br 4p.", "The remaining notes are on the crystal's structure and ground state.", "The gap in r²SCAN+rVV10 is typically 20 to 30% too narrow, by our tests."], "caution": "Some of these results are doubtful; see the notes after them.", "structure": {"cell": {"a": 4.09, "b": 24.38, "c": 8.687}, "sites": [["Sr", "2a", 0, 0, 0.1904], ["Cd", "4c", -0.0163, 0.6967, 0.3562], ["O", "2a", 0, 0, 0.484], ["O", "2b", 0, 0.5, 0.01], ["O", "4c", -0.0039, 0.4387, 0.7048], ["O", "4c", 0.0129, 0.0887, 1.0159], ["O", "4c", 0.0016, 0.649, 0.8825], ["H", "4c", 0.0983, 0.973, 0.5524], ["H", "4c", -0.0328, 0.4357, 0.5939], ["H", "4c", 0.0213, 0.9102, 0.9052], ["H", "4c", -0.0011, 0.4007, 0.7445], ["H", "4c", 0.2037, 0.3609, 0.933], ["H", "4c", -0.0194, 0.4689, 0.08], ["H", "4c", 0.0053, 0.6887, 0.8699], ["H", "4c", 0.1932, 0.115, 1.037], ["Br", "4c", -0.032, 0.5854, 0.3089], ["Br", "4c", -0.0192, 0.8124, 0.4215], ["Br", "4c", -0.0143, 0.7848, 0.847]], "relaxed_in": "r²SCAN+rVV10", "starting_structure": "a measured one from the Crystallography Open Database"}, "values": {"filled_shells": {"Cd 4d": {"electrons_per_atom": 10.0, "centre_eV": -6.9, "lower_mark_eV": -7.1, "upper_mark_eV": -6.8}, "O 2p": {"electrons_per_atom": 5.0, "centre_eV": -4.41, "lower_mark_eV": -8.0, "upper_mark_eV": -1.9}, "H 1s": {"electrons_per_atom": 0.4, "centre_eV": -7.3, "lower_mark_eV": -8.4, "upper_mark_eV": -4.1}, "Br 4p": {"electrons_per_atom": 5.6, "centre_eV": -1.15, "lower_mark_eV": -2.9, "upper_mark_eV": -0.2}}, "shares_within_0.3_eV_of_the_valence_band_top_percent": {"Br 4p": 95, "Cd 4d": 3, "O 2p": 2, "the rest": 1}, "shares_within_0.3_eV_of_the_conduction_band_bottom_percent": {"Br 4p": 18, "H 1s": 8, "O 2p": 1, "the rest": 72}, "shares_of_the_highest_filled_state_percent": {"Br 4p": 95, "Cd 4d": 4}, "shares_of_the_lowest_empty_state_percent": {"Br 4p": 15, "H 1s": 10, "O 2p": 1, "the rest": 74}}, "ground_state": {"method": "r²SCAN+rVV10", "program": "our DFT code", "energy_above_hull_meV_per_atom": 0, "magnetic_order": "none"}, "notes_on_the_results": {"notes": ["The rest of the states lies in shells that aren't named, such as most elements' outer s, or in no orbital, as between the atoms. At the conduction-band bottom it is so large that the named shells are a poor description. Most metals' empty p shells aren't projected on, so their neighbours' counts and shares take in part of that weight."]}, "run_times": {"this_property": ["Our DFT code, r²SCAN+rVV10 single point with density of states, 2 runs (66 atoms, 54 k-points, 294-point k-mesh for the density of states): 5.0 to 5.5 min each on 16 vCPUs (AMD EPYC).", "Of these, the runs added for the analysis of the shells (methods run: r²SCAN+rVV10) used 88 vCPU-minutes.", "Of these, the runs added for the analysis of the band edges (methods run: r²SCAN+rVV10) used 79 vCPU-minutes.", "A calculation may also rest on runs that weren't added for it."]}}